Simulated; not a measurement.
{"conductor": "Cu (fcc)", "boundary": "Σ9 (221)[1-10] symmetric tilt boundary", "disorientation_deg": 38.9, "guest": "Cl", "series": ["The resistance that guests add to the Σ9 (221)[1-10] symmetric tilt boundary of Cu (fcc)", "The resistance that Cl adds to conductors' grain boundaries"], "method": "Landauer transmission at zero bias between two semi-infinite perfect crystals, from plane-wave PAW DFT in our DFT code, in r²SCAN, PBEsol and LAK (the meta-GGA of Lebeda, Aschebrock and Kümmel), all on one structure. The junction's potential comes from a slab of 80 atoms, with about 15 Å or more of each crystal, k-points that span 38 Å or more, a Gaussian smearing of 0.1 eV and no search for lower electronic states. The program then solved that slab again with Fermi–Dirac occupations at 300 K, on k-points that it chose for an error of 1% in the resistance (504 inequivalent ones in r²SCAN, where the table of runs counts the first run's). Each crystal's potential comes from a bulk run of its own. The plane waves fade out smoothly around 450 eV in r²SCAN, 390 eV in PBEsol and 570 eV in LAK. The conductance per area, G, is averaged over the electrons' energies at 300 K, with the atoms at rest, and is summed over 456 inequivalent k-points in r²SCAN, which the program refined. With G₁ and G₂ the perfect crystals' ballistic conductances, the specific resistance is 1/G − (1/G₁ + 1/G₂)/2, a formula that takes the arriving electrons' directions to be randomised. 1 fΩ m² is 10⁻¹⁵ Ω m². Those sizes and methods are of the cell with 5.21 guests per nm². The clean boundary has the same cutoffs, in its own repeat.", "structure_found_by": "The clean boundary is flat, ordered and at 0 K. 1,177 trials on interatomic potentials, ranked by the learned potential PET-MAD, proposed its forms. r²SCAN relaxed the best in a periodic bicrystal, whose boundaries are about 12 Å apart, and this is the lowest that ended soundly, or the simplest that ties with it. It was then set between two perfect crystals at r²SCAN's lattice, which were held at the offset of that bicrystal's grains, and r²SCAN relaxed the 18 Å between them again, in a slab with about 7 Å or more of each. At 1.3 guests per nm², a learned potential proposed the guest's sites, r²SCAN relaxed 7 of them, and the lowest sound one was taken. Each denser cell starts from that site in a smaller repeat, with no new search, so it needn't be the lowest form at its coverage, and whether it would form wasn't calculated. Every cell was relaxed as a bicrystal with guests at one of its two boundaries, whose grains could part and slide, and then between perfect crystals as the clean one was. The guests are an ordered array, and not a random one. The dilute guest had no moment over 0.1 μB, so no cell has spin.", "tests": "On 15 ordered grain boundaries in 11 conductors, 25 Å of each crystal in the slab changed the resistance by at most 0.5%. Relaxing a region about 10 Å thicker around each of those boundaries changed its resistance by at most 2%. As a second code, SIESTA with TBtrans repeated 200 of our smaller ordered boundaries in PBEsol, on the same structures and by the same formula. Of those, 95 had a guest, and 183 were drawn at random. It gave no result on 2 more. Our DFT code's whole resistance differed from SIESTA's by a median 1.3%, and by at most 20%. In seven null tests, in which the guest was the host's own atom in a shaken supercell, the resistance came within 1.5% of the clean boundary's, and our margin for a real change is twice that. Without the refined run, what the guests add in the main method moved by a median 0.2% of the clean boundary's resistance, and by at most 3%, in 51 cells of 19 cases. A null test at copper's coherent twin was then 3.6% off, so without that run the margin is 7% at a boundary that reflects under a tenth.", "lab_check": "We found no usable measurement of what a known amount of an impurity adds to a boundary's resistance. On elemental metals' clean boundaries this method missed its lab check, as in earlier studies, since real polycrystals resisted up to several times as much.", "the_dilute_site": {"about": "In r²SCAN, PBEsol and RPBE, on r²SCAN's structures, scaled to each method's lattice, at a fixed length and at 0 K. A negative energy favours the boundary over the guest's lowest site in the bulk. In 20 tests, twice the area moved such an energy by about 0.04 eV on average (3 to 6% of the mean size), and by 0.2 eV at most. The lab check above isn't of these energies.", "sort": "in place of Cu", "distance_from_the_boundary's_plane_A": 0.31, "segregation_energy_eV": {"r²SCAN": -0.78, "PBEsol": -0.7, "RPBE": -0.64}}, "by_coverage": [{"guests_per_nm2": 1.3, "guests'_spacing_along_their_rows_and_between_those_A": [9.1, 8.4], "doubts": ["Some of these results are doubtful; see the notes after them."], "results": {"r²SCAN": {"specific_resistance_fOhm_m2": 0.442, "conductance_per_fOhm_m2": 0.758, "perfect_crystal's_ballistic_conductance_per_fOhm_m2": 1.14, "percent_of_channels_reflected": 33.5, "program's_estimate_of_the_k_sum's_error_in_the_conductance_percent": 0.5}, "PBEsol": {"specific_resistance_fOhm_m2": 0.429, "conductance_per_fOhm_m2": 0.7655, "perfect_crystal's_ballistic_conductance_per_fOhm_m2": 1.14, "percent_of_channels_reflected": 32.8, "program's_estimate_of_the_k_sum's_error_in_the_conductance_percent": 0.5}, "LAK": {"specific_resistance_fOhm_m2": 0.453, "conductance_per_fOhm_m2": 0.7509, "perfect_crystal's_ballistic_conductance_per_fOhm_m2": 1.14, "percent_of_channels_reflected": 34.0, "program's_estimate_of_the_k_sum's_error_in_the_conductance_percent": 0.5}}, "clean_boundary's_specific_resistance_fOhm_m2": {"r²SCAN": 0.248, "PBEsol": 0.245, "LAK": 0.253}, "added_resistance_fOhm_m2": {"r²SCAN": 0.194, "PBEsol": 0.184, "LAK": 0.2}, "added_as_percent_of_the_clean": {"r²SCAN": 78, "PBEsol": 75, "LAK": 79}, "agreement": "All 3 methods with a value have it raise the resistance, by 75% to 79%.", "in_r²SCAN": {"guest's_neighbours_within_1.25_times_its_shortest_bonds_A": {"Cu": [2.43, 2.43, 2.43, 2.52, 2.52, 2.63, 2.63, 2.76, 2.79, 2.79]}, "widening_over_the_clean_boundary_A": 0.11, "grains'_slide_from_the_start_A": 0.05, "largest_change_in_a_distance_under_3.5_A_from_the_start_A": 0.08, "guest's_Bader_charge_e": -0.63}, "notes_on_the_results": {"doubts": ["In r²SCAN and LAK this cell or the clean one lacks the second, refined self-consistent run, so their difference is less sure."]}}, {"guests_per_nm2": 2.61, "guests'_spacing_along_their_rows_and_between_those_A": [5.1, 7.6], "results": {"r²SCAN": {"specific_resistance_fOhm_m2": 0.625, "conductance_per_fOhm_m2": 0.6655, "perfect_crystal's_ballistic_conductance_per_fOhm_m2": 1.14, "percent_of_channels_reflected": 41.6, "program's_estimate_of_the_k_sum's_error_in_the_conductance_percent": 0.4}, "PBEsol": {"specific_resistance_fOhm_m2": 0.599, "conductance_per_fOhm_m2": 0.6775, "perfect_crystal's_ballistic_conductance_per_fOhm_m2": 1.14, "percent_of_channels_reflected": 40.6, "program's_estimate_of_the_k_sum's_error_in_the_conductance_percent": 0.4}, "LAK": {"specific_resistance_fOhm_m2": 0.644, "conductance_per_fOhm_m2": 0.6569, "perfect_crystal's_ballistic_conductance_per_fOhm_m2": 1.14, "percent_of_channels_reflected": 42.3, "program's_estimate_of_the_k_sum's_error_in_the_conductance_percent": 0.4}}, "clean_boundary's_specific_resistance_fOhm_m2": {"r²SCAN": 0.248, "PBEsol": 0.245, "LAK": 0.253}, "added_resistance_fOhm_m2": {"r²SCAN": 0.377, "PBEsol": 0.354, "LAK": 0.391}, "added_as_percent_of_the_clean": {"r²SCAN": 152, "PBEsol": 144, "LAK": 154}, "agreement": "All 3 methods with a value have it raise the resistance, by 144% to 154%.", "in_r²SCAN": {"guest's_neighbours_within_1.25_times_its_shortest_bonds_A": {"Cu": [2.39, 2.39, 2.46, 2.47, 2.54, 2.58, 2.58, 2.86, 2.94, 2.94]}, "widening_over_the_clean_boundary_A": 0.24, "grains'_slide_from_the_start_A": 0.14, "largest_change_in_a_distance_under_3.5_A_from_the_start_A": 0.22, "guest's_Bader_charge_e": -0.62}}, {"guests_per_nm2": 5.21, "guests'_spacing_along_their_rows_and_between_those_A": [2.5, 7.6], "doubts": ["Some of these results are doubtful; see the notes after them."], "results": {"r²SCAN": {"specific_resistance_fOhm_m2": 0.95, "conductance_per_fOhm_m2": 0.5473, "perfect_crystal's_ballistic_conductance_per_fOhm_m2": 1.14, "percent_of_channels_reflected": 52.0, "program's_estimate_of_the_k_sum's_error_in_the_conductance_percent": 0.5}, "PBEsol": {"specific_resistance_fOhm_m2": 0.885, "conductance_per_fOhm_m2": 0.5678, "perfect_crystal's_ballistic_conductance_per_fOhm_m2": 1.14, "percent_of_channels_reflected": 50.2, "program's_estimate_of_the_k_sum's_error_in_the_conductance_percent": 0.5}, "LAK": {"specific_resistance_fOhm_m2": 0.995, "conductance_per_fOhm_m2": 0.5337, "perfect_crystal's_ballistic_conductance_per_fOhm_m2": 1.14, "percent_of_channels_reflected": 53.1, "program's_estimate_of_the_k_sum's_error_in_the_conductance_percent": 0.5}}, "clean_boundary's_specific_resistance_fOhm_m2": {"r²SCAN": 0.248, "PBEsol": 0.245, "LAK": 0.253}, "added_resistance_fOhm_m2": {"r²SCAN": 0.702, "PBEsol": 0.639, "LAK": 0.742}, "added_as_percent_of_the_clean": {"r²SCAN": 282, "PBEsol": 261, "LAK": 293}, "agreement": "All 3 methods with a value have it raise the resistance, by 261% to 293%.", "in_r²SCAN": {"guest's_neighbours_within_1.25_times_its_shortest_bonds_A": {"Cu": [2.37, 2.49, 2.56, 2.57, 2.58], "Cl": [2.53, 2.53]}, "widening_over_the_clean_boundary_A": 0.38, "grains'_slide_from_the_start_A": 1.35, "largest_change_in_a_distance_under_3.5_A_from_the_start_A": 1.05, "guest's_Bader_charge_e": -0.49}, "notes_on_the_results": {"doubts": ["From its start at the searched site the grains slid by 1.4 Å, and neighbours' distances changed by up to 1.1 Å. So the boundary has changed its form, and the added resistance includes that."]}}], "the_boundary": {"about": "In r²SCAN, for the clean boundary in the periodic bicrystal. A bond joins atoms within 3.05 Å. An atom is disturbed if its neighbours lie, as a root mean square, over a tenth of the shortest bond from their places in either grain.", "lattice_constants_A": [3.576, 3.576, 3.576], "energy_J_m2": 0.876, "excess_volume_A3_per_A2": 0.25, "repeat's_area_A2": 19.2, "the_boundary's_plane_is": "a glide plane", "disturbed_atoms_per_nm2": 41.7, "net_bonds_missing_per_nm2": 31.3, "shortest_distances_A": {"bicrystal": {"Cu–Cu": 2.36}, "bulk": {"Cu–Cu": 2.53}}}, "structure_at_5.21_guests_per_nm2": {"guest's_place_among_the_atoms_between_counted_from_0": 14, "repeat_in_the_plane_A": [[2.5284, 0.0, 0.0], [0.0, 7.5851, 0.0]], "lower_crystal": {"fills_the_heights_below_A": 3.103, "vectors_A": [[-2.5284, 0.0, 0.0], [0.0, -7.5851, 0.0], [1.2642, 2.107, 0.5959]], "atoms_A": [["Cu", 1.3, 4.613, 5.785]]}, "atoms_between_A": [["Cu", 1.301, 3.772, 3.402], ["Cu", 0.037, 5.879, 3.997], ["Cu", 1.302, 0.393, 4.591], ["Cu", 0.038, 2.508, 5.187], ["Cu", 1.303, 4.622, 5.783], ["Cu", 0.038, 6.712, 6.396], ["Cu", 1.303, 1.227, 6.957], ["Cu", 0.04, 3.364, 7.554], ["Cu", 1.304, 5.474, 8.2], ["Cu", 0.041, 7.558, 8.792], ["Cu", 1.306, 2.084, 9.284], ["Cu", 0.04, 4.236, 9.913], ["Cu", 1.306, 6.317, 10.661], ["Cu", 0.046, 0.839, 11.115], ["Cl", 0.047, 3.158, 12.019], ["Cu", 1.317, 7.289, 12.958], ["Cu", 0.055, 5.219, 13.536], ["Cu", 1.324, 3.074, 14.258], ["Cu", 0.058, 0.952, 14.757], ["Cu", 1.322, 6.436, 15.328], ["Cu", 0.059, 4.354, 15.96], ["Cu", 1.323, 2.216, 16.552], ["Cu", 0.06, 0.099, 17.143], ["Cu", 1.324, 5.595, 17.743], ["Cu", 0.06, 3.487, 18.336], ["Cu", 1.324, 1.377, 18.922], ["Cu", 0.06, 6.854, 19.531], ["Cu", 1.325, 4.747, 20.123], ["Cu", 0.061, 2.639, 20.717], ["Cu", 1.325, 0.535, 21.31]], "upper_crystal": {"fills_the_heights_above_A": 21.611, "vectors_A": [[2.5284, 0.0, 0.0], [0.0, 7.5851, 0.0], [-1.2642, -2.107, 0.5959]], "atoms_A": [["Cu", 0.061, 3.481, 18.334]]}}, "run_times": ["r²SCAN relaxation between two leads, in our DFT code, 4 runs (54 to 216 atoms): 12 to 33 s each on one H200.", "r²SCAN relaxation of a bicrystal and its third vector, in our DFT code, 4 runs (80 to 160 atoms): 10 to 15 s each on one H200.", "transmission in our DFT code, with no result as it passed its time limit, 2 runs: 7,204 s each on one H200.", "r²SCAN transmission in our DFT code, in which at least one calculation stopped for want of memory: 1,279 s on 32 vCPUs (AMD EPYC).", "r²SCAN transmission in our DFT code, 4 runs (80 to 320 atoms): 91 to 2,226 s each on one H200.", "PBEsol transmission in our DFT code, 4 runs (80 to 320 atoms): 70 to 4,234 s each on one H200.", "LAK transmission in our DFT code, in which at least one calculation stopped for want of memory: 288 s on 32 vCPUs (AMD EPYC).", "LAK transmission in our DFT code, 4 runs (80 to 320 atoms): 90 to 4,671 s each on one H200.", "r²SCAN relaxation of a bicrystal and its third vector, in our DFT code, 2 runs (40 atoms): 14 to 152 s each on 16 vCPUs (AMD EPYC)."]}